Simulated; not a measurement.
{"formula": "Li2CdSiS4", "space_group": "Pmn2_1", "property": "point defect", "of": {"defect": "F on S's site", "site": ["S", "4b", 0.223, 0.8282, 0.8825]}, "method": {"name": "HSE06 supercell at one k-point, with the atoms held where r²SCAN left them after a search in PBEsol, and corrected for its size", "program": "VASP 6.6.1, with our DFT code for the band gap and the permittivities, and pydefect 0.10.1 for the correction"}, "notes": ["Only the nearest neighbours are listed, so longer bonds may be left out.", "The remaining notes are on the crystal's structure and ground state.", "The gap in r²SCAN is typically 20 to 30% too narrow, by our tests."], "caution": "Some of these results are doubtful; see the notes after them.", "values": {"host_band_gap_eV": 3.87, "stable_charges": [1, -1], "transition_levels": [{"charges": "+1/-1", "above_valence_band_eV": 2.76, "below_conduction_band_eV": 1.1}]}, "structure": {"cell": {"a": 7.662, "b": 6.801, "c": 6.342}, "sites": [["Li", "4b", 0.2457, 0.1702, 0], ["Cd", "2a", 0, 0.3554, 0.4998], ["Si", "2a", 0, 0.6756, 1.0006], ["S", "2a", 0, 0.3761, 0.903], ["S", "2a", 0, 0.6947, 0.3361], ["S", "4b", 0.223, 0.8282, 0.8825]], "relaxed_in": "r²SCAN", "starting_structure": "a calculated one from the Open Quantum Materials Database"}, "ground_state": {"method": "r²SCAN", "program": "our DFT code", "energy_above_hull_meV_per_atom": 0, "magnetic_order": "none"}, "notes_on_the_results": {"notes": ["Charges from +1 to −1 were calculated, in a supercell of 64 atoms whose images lie 12.0 Å apart. There, at one mean-value k-point, away from Γ, VASP relaxed 14 defect structures with PBEsol, and then, with r²SCAN, the best at each charge that the defect held. A relaxation stops, often at its first step in the second functional, once it is predicted to gain under 4 meV more in the first or 8 meV in the second, and that gain is counted. One that runs out of steps may have up to 50 meV left. The size correction (after Kumagai and Oba) uses a static permittivity of 6.3 to 8.1 by axis. Of three sites it is on the one that is lowest at a charge of +1, by 0.06 and 0.14 eV in PBEsol. Its other charges were started only there, and on another site its levels may differ.", "VASP then ran HSE06 on four of the defect's structures and on the perfect cell, with the atoms held. Those are the states that were stable in r²SCAN or might become so, and the hybrid hasn't tested any other charge. The valence-band top is the perfect cell's highest level, moved by r²SCAN's step from its k-point to the true top, and the gap of 3.9 eV is HSE06's by our DFT code.", "As the Fermi level rises through the gap, the defect's charge goes from +1 to −1. (+1/−1) lies 2.76 eV above the valence-band top and 1.10 eV below the conduction-band bottom. It takes more than one electron at once (negative U), and there the charge 0 lies 0.45 eV higher.", "Counting from the valence-band top, the study from r²SCAN's energies, in the same gap, has (+1/−1) at 2.66 eV.", "At a charge of +1, it has 1 Si at 1.66 Å and 1 Li at 2.55 Å, where S had 1 Si at 2.14 Å, 2 Li at 2.44 Å and 1 Cd at 2.57 Å (of which 1 Li is now 2.83 Å away and 1 Cd is now 3.69 Å away), and lies 0.6 Å off the site, and one Cd atom has moved 0.8 Å away from the defect's site. At a charge of −1, it has 2 Li at 1.84 Å and 1 Cd at 2.22 Å, where S had 1 Si at 2.14 Å, 2 Li at 2.44 Å and 1 Cd at 2.57 Å (of which 1 Si is now 3.95 Å away), and lies 1.0 Å off the site, and one S atom has moved 1.5 Å towards the defect's site.", "HSE06 often makes so wide a gap too narrow, by a few tenths of an eV or, in the widest, by over 2 eV, so levels may lie further from one edge or both than is given, and one just inside the true gap may be missed."], "on_the_method": {"known_error": "Twenty donors' levels were 0.13 eV from measured ones on average, but the eight deeper than 0.1 eV were 0.3 off and the worst 1.2."}}, "run_times": {"this_property": ["Our DFT code, r²SCAN single point (16 atoms, 36 k-points): 9 s on 4 vCPUs (AMD EPYC 9R45).", "Our DFT code, HSE06 single point with band energies (16 atoms, 3×3×3 k-mesh, bands at 2 k-points): 56 s on 16 vCPUs (AMD EPYC).", "Our DFT code, r²SCAN single point with band energies (16 atoms, 64 k-points, bands at 4 k-points): 23 s on 4 vCPUs (AMD EPYC).", "Our DFT code, r²SCAN DFPT Γ-point phonons, permittivity and Born charges with their ground state (16 atoms, 36 k-points, further k-points of its own for the field's response): 6 s on one H100 GPU.", "pydefect, finite-size charge corrections, 19 runs: 1 to 3 s each on 4 vCPUs, summing to 41 s.", "Its runs, timed or not, include those on the perfect crystal, and the semilocal search for the defect's structures."]}}